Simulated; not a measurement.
{"material": "amorphous SiO₂/largely crystalline HfO₂ with an oxide layer of Eu, at 3.6×10¹⁴ cations/cm²", "family": "thinner and thicker dipole layers between amorphous silica and largely crystalline hafnia", "design": {"dopant": "Eu", "codopant": null, "share": 50, "cations": 4}, "added_cations_1e14_per_cm2": {"Eu": 3.63}, "method": "Learned potentials made this structure. NEP89 quenched the two films, and PET-MAD relaxed them, and then, with every mass set to 25 u, melted the middle of the stack at 5000 K, held it at 3200 K for 4.5 ps, cooled it to 1400 K in 9 ps and then to 100 K, and relaxed it. r²SCAN in VASP at 420 eV (PAW, Γ point, dipole correction) then relaxed it for up to 12 steps, towards 0.12 eV/Å. Atoms tagged 0 stayed where the potentials put them, and those tagged 2 moved as one body. A threshold shift is the vacuum step of a blank, which is the same stack with a layer of HfO₂, less this stack's. The learned potential is poor for open 4f shells, so it melted Y in place of Eu, and only the DFT relaxation tells the two apart. There Eu is trivalent, with its 4f electrons held in the core, so their levels are left out of the gap. Our DFT code has no PAW file of Eu, Gd or Yb with 4f in the core, so VASP calculated these cells. The undoped ones are our DFT code's. The blank's layer has as many cations as this one. What HSE06 adds to the blank is taken from a blank with eight. No cell was tested for whether bonds still join the silica to the hafnia.", "check_against_measurements": "At this dose the method failed its check. With La, Al and Y, mean shifts from the blank were 0.165 V off, where predicting no shift gives 0.166, though the three came out in the measured order. From the stack with no layer, which wasn't the check's zero, they were 0.05 V off. The measured values were interpolated or scaled from other doses, and the other elements and quantities are unchecked at this one. No measured shift was compared for Eu.", "limits": "There is no silicon channel, gate metal or fixed charge, and the layer was put at the interface by hand. The potentials have no explicit long-range electrostatics. PET-MAD's energies favour large dipoles more than r²SCAN's do, so it probably exaggerates differences between layers. The slab's free faces can set its gap. The melt's height is fixed by an assumed volume for each oxide, which the added thickness mostly repeats.", "note": "This is one small glass. Its step scatters from glass to glass by 0.6 to 1.2 V, depending on the layer, so only the mean of many is a prediction. A state's shares are of its weight inside VASP's PAW spheres, and another division would give other shares.", "zero_of_the_shifts": "The blank only adds HfO₂ to HfO₂, which should shift nothing, yet its vacuum step lies 0.21 ± 0.05 V from that of the stack with no layer, for an unknown cause. So the zero of these shifts is unsure by about that much, and those from the blank were mostly more negative than the measured ones.", "threshold_shift_of_all_cells_V": {"mean": -0.26, "standard_error": 0.078, "cells": 127, "mean_from_the_stack_with_no_layer": -0.049}, "r2SCAN": {"vacuum_step_hafnia_less_silica_eV": 1.532, "slab_gap_eV": 1.927, "highest_filled_state_shares": {"O": 0.9, "Si": 0.0, "Hf": 0.05, "Eu": 0.05}, "lowest_empty_state_shares": {"O": 0.52, "Si": 0.47, "Hf": 0.0, "Eu": 0.01}, "threshold_shift_V": -2.755, "largest_force_left_eV_per_angstrom": 0.425, "dopants": {"Eu": {"effective_coordination_number": 5.82, "oxygen_bond_angstrom": 2.306, "share_of_its_oxygens_on_Si": 0.67, "share_of_its_oxygens_on_Hf": 0.5}}, "Si_O_Si_bridges": 40, "oxygens_on_one_Si": 15, "O_O_bonds": 0}, "structure_from_the_learned_potentials": {"cell_angstrom": [10.5, 10.5, 28.0], "elements": "O O Si O Si O Si O O O O Si O Si O O Si O O O O O O Si O O O O Si O O O Si Si Si O O Si O O Si O Si O O Si Si O O Si O Si Si O Si Si O O O O O O O O O O O Si O O Si Si Hf O O Hf O Hf Hf O O O O O O Hf O Hf O O O O O Hf Hf O Hf Hf O O Hf Hf O O Hf Hf Hf O O Hf O Hf O O O O O O Hf Hf O O O Hf O Hf O O O O O O O O O O O O Hf O O O Hf Hf Eu Eu O Eu O O O O Eu O", "tags": "1110001100010010101011111100111101111010010011000101000010111001101101012222221122122222112122221221112112112121112222121212112111211111211211211111111111", "positions_angstrom": [[7.164, 3.893, 10.694], [3.266, 5.732, 9.948], [8.019, 7.845, 11.672], [10.055, 2.446, 9.014], [4.059, 4.326, 6.064], [10.076, 6.903, 7.856], [2.352, 6.871, 10.757], [8.49, 6.297, 11.939], [9.13, 8.247, 5.977], [6.52, 6.773, 7.819], [8.006, 0.011, 5.909], [4.403, 9.235, 10.655], [5.602, 4.932, 5.998], [1.937, 6.441, 5.756], [1.138, 7.345, 9.778], [5.473, 0.71, 6.647], [10.211, 8.638, 15.236], [7.048, 4.171, 8.051], [9.88, 6.194, 17.161], [9.766, 10.467, 7.762], [8.97, 0.497, 10.257], [5.412, 8.354, 9.728], [4.037, 0.248, 10.088], [3.937, 1.654, 9.332], [5.52, 2.243, 9.246], [9.128, 9.013, 11.87], [3.003, 5.303, 5.218], [2.064, 6.485, 7.381], [9.4, 0.146, 11.82], [8.858, 9.031, 14.546], [1.255, 4.334, 8.98], [2.196, 3.366, 16.771], [3.913, 1.186, 6.491], [5.204, 8.431, 13.306], [6.672, 3.297, 9.307], [6.529, 2.056, 14.236], [1.646, 6.274, 12.038], [9.46, 9.825, 6.272], [7.155, 3.846, 15.951], [7.665, 1.368, 8.104], [1.809, 9.397, 6.014], [7.868, 7.75, 10.023], [6.841, 5.403, 6.996], [6.835, 9.361, 8.023], [6.756, 8.039, 12.675], [0.223, 3.578, 9.954], [6.793, 7.977, 8.878], [0.389, 10.054, 5.488], [3.007, 0.001, 5.781], [5.938, 2.809, 15.52], [3.948, 2.685, 5.772], [2.865, 4.452, 9.04], [1.074, 7.456, 8.217], [0.328, 6.162, 5.451], [9.141, 1.09, 8.778], [9.542, 6.713, 6.329], [0.444, 0.614, 12.151], [3.537, 4.511, 7.545], [4.929, 9.57, 12.132], [8.812, 4.07, 12.899], [9.572, 4.638, 10.355], [3.166, 1.264, 7.936], [1.465, 8.93, 7.576], [0.854, 3.042, 11.334], [3.141, 8.273, 10.874], [2.218, 7.992, 5.252], [8.498, 0.971, 12.836], [8.436, 4.71, 11.505], [8.254, 5.712, 6.216], [3.287, 3.048, 9.823], [6.946, 0.243, 7.153], [1.082, 2.052, 12.652], [9.9, 8.722, 22.344], [2.897, 2.225, 20.776], [8.146, 4.629, 22.771], [8.149, 0.815, 21.256], [9.895, 2.227, 20.773], [4.648, 0.815, 21.259], [6.119, 2.574, 18.73], [8.136, 1.072, 19.021], [2.897, 7.472, 20.759], [1.148, 9.867, 22.776], [8.269, 8.749, 18.901], [8.152, 9.871, 22.777], [9.899, 4.945, 20.957], [6.399, 8.724, 22.348], [6.397, 10.199, 20.967], [1.15, 6.06, 21.239], [5.362, 9.272, 14.662], [4.489, 3.581, 18.696], [4.645, 9.87, 22.782], [2.528, 6.332, 16.981], [9.904, 7.473, 20.757], [2.899, 3.478, 22.357], [6.398, 3.481, 22.352], [8.146, 2.185, 22.728], [1.325, 10.201, 17.322], [9.897, 3.479, 22.355], [9.9, 10.199, 20.961], [2.939, 0.935, 17.125], [4.66, 10.249, 17.407], [8.115, 5.127, 17.366], [4.65, 2.183, 22.733], [7.927, 3.573, 18.657], [6.426, 7.699, 18.616], [1.149, 0.814, 21.255], [9.864, 2.433, 18.594], [1.145, 6.251, 19.121], [1.148, 7.424, 22.715], [9.942, 7.593, 18.667], [1.149, 4.623, 22.773], [1.049, 4.979, 17.442], [1.25, 1.054, 19.139], [4.673, 8.868, 18.844], [6.398, 4.946, 20.951], [8.151, 7.43, 22.71], [6.394, 2.226, 20.772], [2.9, 4.943, 20.959], [2.655, 3.307, 14.838], [8.149, 6.064, 21.237], [1.99, 5.113, 14.605], [4.65, 4.627, 22.773], [8.21, 6.242, 19.148], [2.898, 8.721, 22.347], [9.829, 3.707, 16.858], [8.379, 10.275, 17.482], [1.144, 2.18, 22.73], [4.684, 6.416, 19.129], [0.297, 7.209, 14.678], [10.183, 0.924, 17.292], [6.4, 7.476, 20.758], [1.228, 8.763, 18.703], [9.868, 8.833, 16.897], [0.409, 2.854, 13.941], [6.751, 6.529, 17.065], [5.726, 1.773, 16.825], [4.652, 7.43, 22.71], [6.522, 9.494, 17.19], [2.811, 2.431, 18.595], [2.898, 10.198, 20.963], [1.049, 3.613, 18.944], [4.688, 1.008, 19.091], [4.649, 6.062, 21.238], [3.046, 7.512, 18.598], [7.176, 10.366, 14.257], [2.601, 7.459, 15.083], [4.116, 7.301, 13.507], [8.752, 2.619, 14.698], [3.172, 8.871, 16.872], [8.17, 0.88, 15.836], [2.601, 2.063, 13.168], [1.116, 9.504, 15.308], [0.28, 5.45, 13.371], [4.546, 3.525, 15.168]]}, "structure_after_r2SCAN": {"cell_angstrom": [10.5, 10.5, 28.0], "elements": "O O Si O Si O Si O O O O Si O Si O O Si O O O O O O Si O O O O Si O O O Si Si Si O O Si O O Si O Si O O Si Si O O Si O Si Si O Si Si O O O O O O O O O O O Si O O Si Si Hf O O Hf O Hf Hf O O O O O O Hf O Hf O O O O O Hf Hf O Hf Hf O O Hf Hf O O Hf Hf Hf O O Hf O Hf O O O O O O Hf Hf O O O Hf O Hf O O O O O O O O O O O O Hf O O O Hf Hf Eu Eu O Eu O O O O Eu O", "tags": "1110001100010010101011111100111101111010010011000101000010111001101101012222221122122222112122221221112112112121112222121212112111211111211211211111111111", "positions_angstrom": [[7.449, 3.51, 10.534], [3.346, 5.754, 9.899], [8.17, 7.565, 11.531], [10.055, 2.446, 9.014], [4.059, 4.326, 6.064], [10.076, 6.903, 7.856], [2.423, 6.858, 10.745], [8.261, 5.966, 11.796], [9.13, 8.247, 5.977], [6.52, 6.773, 7.819], [8.006, 0.011, 5.909], [4.423, 9.227, 10.67], [5.602, 4.932, 5.998], [1.937, 6.441, 5.756], [1.17, 7.266, 9.77], [5.473, 0.71, 6.647], [10.681, 7.739, 15.032], [7.048, 4.171, 8.051], [10.41, 5.199, 16.949], [9.766, 10.467, 7.762], [8.964, 0.372, 10.207], [5.453, 8.364, 9.743], [4.085, 0.23, 10.084], [3.986, 1.63, 9.329], [5.55, 2.142, 9.1], [9.429, 8.599, 11.56], [3.003, 5.303, 5.218], [2.064, 6.485, 7.381], [9.681, -0.276, 11.598], [9.352, 8.179, 14.314], [1.354, 4.264, 8.956], [2.674, 2.417, 16.397], [3.913, 1.186, 6.491], [5.373, 8.204, 13.148], [6.822, 3.054, 9.15], [7.012, 1.261, 14.023], [1.845, 6.197, 12.047], [9.46, 9.825, 6.272], [7.516, 2.984, 15.839], [7.665, 1.368, 8.104], [1.809, 9.397, 6.014], [7.919, 7.586, 9.901], [6.841, 5.403, 6.996], [6.835, 9.361, 8.023], [6.974, 8.039, 12.521], [0.375, 3.47, 9.939], [6.793, 7.977, 8.878], [0.389, 10.054, 5.488], [3.007, 0.001, 5.781], [6.345, 1.964, 15.295], [3.948, 2.685, 5.772], [2.959, 4.443, 9.057], [1.074, 7.456, 8.217], [0.328, 6.162, 5.451], [9.141, 1.09, 8.778], [9.542, 6.713, 6.329], [0.757, 0.211, 11.587], [3.537, 4.511, 7.545], [4.972, 9.452, 12.151], [8.967, 3.693, 12.856], [9.847, 4.534, 10.557], [3.166, 1.264, 7.936], [1.465, 8.93, 7.576], [1.106, 2.768, 11.185], [3.13, 8.301, 10.786], [2.218, 7.992, 5.252], [9.04, 0.323, 12.894], [8.526, 4.408, 11.517], [8.254, 5.712, 6.216], [3.42, 3.059, 9.825], [6.946, 0.243, 7.153], [1.438, 1.53, 12.285], [10.466, 7.616, 22.064], [3.462, 1.119, 20.496], [8.711, 3.523, 22.491], [8.715, -0.291, 20.976], [10.46, 1.121, 20.493], [5.213, -0.291, 20.979], [6.619, 1.478, 18.462], [8.636, 0.052, 18.818], [3.462, 6.367, 20.479], [1.714, 8.761, 22.496], [8.778, 7.72, 18.636], [8.717, 8.765, 22.497], [10.464, 3.839, 20.676], [6.965, 7.618, 22.068], [6.963, 9.094, 20.687], [1.716, 4.954, 20.959], [5.488, 8.826, 14.636], [5.006, 2.494, 18.448], [5.211, 8.764, 22.502], [3.019, 5.308, 16.7], [10.469, 6.367, 20.476], [3.464, 2.372, 22.077], [6.963, 2.375, 22.072], [8.712, 1.079, 22.448], [1.89, 9.174, 17.147], [10.462, 2.373, 22.075], [10.465, 9.093, 20.68], [3.466, -0.062, 16.782], [5.173, 9.239, 16.946], [8.622, 4.17, 17.16], [5.215, 1.077, 22.452], [8.415, 2.542, 18.398], [6.951, 6.661, 18.388], [1.714, -0.292, 20.975], [10.254, 1.482, 18.359], [1.694, 5.156, 18.869], [1.714, 6.318, 22.435], [10.485, 6.578, 18.43], [1.714, 3.517, 22.492], [1.557, 3.954, 17.221], [2.028, -0.157, 18.894], [5.267, 7.8, 18.368], [6.964, 3.84, 20.671], [8.717, 6.325, 22.43], [6.959, 1.12, 20.492], [3.466, 3.837, 20.678], [3.136, 2.506, 14.487], [8.715, 4.958, 20.957], [2.589, 4.304, 14.11], [5.215, 3.521, 22.493], [8.736, 5.194, 18.902], [3.464, 7.616, 22.067], [10.296, 2.756, 16.629], [8.95, 9.291, 17.305], [1.71, 1.074, 22.449], [5.242, 5.368, 18.848], [0.674, 6.246, 14.601], [10.749, -0.095, 17.241], [6.966, 6.37, 20.478], [1.763, 7.652, 18.451], [10.406, 7.871, 16.686], [0.828, 2.195, 13.655], [7.34, 5.624, 16.784], [6.132, 0.826, 16.489], [5.218, 6.324, 22.43], [7.133, 8.671, 16.727], [3.334, 1.347, 18.313], [3.464, 9.092, 20.683], [1.56, 2.468, 18.63], [5.27, -0.094, 18.762], [5.214, 4.956, 20.958], [3.605, 6.451, 18.309], [7.631, 9.588, 14.354], [3.022, 6.588, 14.78], [4.49, 6.915, 13.094], [9.208, 1.906, 14.574], [3.608, 7.869, 16.629], [8.763, 0.17, 15.832], [2.984, 1.454, 12.664], [1.597, 8.573, 15.028], [0.688, 4.699, 13.094], [5.003, 2.709, 14.84]]}, "run_times": ["melt and quench of 2 cells with the learned potential PET-MAD, 64 runs (154 atoms): 1,886 to 5,614 s each on 4 vCPUs (AMD EPYC, Intel Xeon).", "r²SCAN relaxation in VASP, 127 runs (154 atoms): 874 to 3,984 s each on 16 vCPUs (AMD EPYC, Intel Xeon).", "HSE06 single point in VASP, 4 runs (154 atoms): 1,485 to 1,872 s each on 16 vCPUs (AMD EPYC, Intel Xeon)."]}